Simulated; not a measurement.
{"formula": "BaCuScSe3", "space_group": "P2_1/m", "property": "band gap under pressure", "method": {"name": "r²SCAN+rVV10, from cells of slightly less and more volume with the shape and atoms relaxed, at 0 K", "program": "dft", "known_error": "In our tests of r²SCAN on nine mostly stiff crystals without moments, the gap's dE/d ln V was on average 1.0 eV from the measured one and its dE/dP 7 meV per GPa, though a soft crystal's error per GPa can be many times that."}, "notes": ["The remaining notes are on the crystal's structure and ground state.", "r²SCAN+rVV10 puts Cu's and Ag's filled d levels too high, so such a compound's gap is typically 0.6 to 1.1 eV too narrow, and can close."], "caution": "Some of these results are doubtful; see the notes after them.", "values": {"gap_slope_with_pressure_meV_per_GPa": -19.8, "gap_slope_with_log_volume_eV": 1.04, "least_direct_gap_slope_with_log_volume_eV": 0.47, "hydrostatic_bulk_modulus_GPa": 52.8}, "structure": {"cell": {"a": 8.451, "b": 4.032, "c": 9.115, "beta": 107.44}, "sites": [["Ba", "2e", 0.2074, 0.25, 0.2523], ["Cu", "2e", 0.0791, 0.25, 0.5897], ["Sc", "2e", 0.6779, 0.25, 0.155], ["Se", "2e", 0.1117, 0.25, 0.8658], ["Se", "2e", 0.5411, 0.25, 0.8435], ["Se", "2e", 0.7726, 0.25, 0.4621]], "relaxed_in": "r²SCAN+rVV10", "starting_structure": "a calculated one from the Open Quantum Materials Database"}, "ground_state": {"method": "r²SCAN+rVV10", "program": "dft", "energy_above_hull_meV_per_atom": 27, "band_gap_eV": 0.57, "magnetic_order": "none"}, "notes_on_the_results": {"notes": ["With 2% less and more volume (steps of 0.02 in ln V), and the shape and atoms relaxed, the pressure changes by +1.10 and −1.02 GPa, which is a bulk modulus of 52.8 GPa. Each 1% of volume changes a by 0.49%, b by 0.24% and c by 0.26%, and the angles too.", "The r²SCAN+rVV10 gap changes by −22 meV when squeezed and by +20 meV when stretched, so dE/d ln V is 1.04 eV and dE/dP is −19.8 meV per GPa.", "The least direct gap changes by −10 meV when squeezed and by +9 meV when stretched, so its dE/d ln V is 0.47 eV and its dE/dP is −8.9 meV per GPa.", "A slope of under 1 eV in the volume is within the method's error, so even its sign is unsure.", "The remaining notes are on the crystal's structure and ground state.", "The crystal lies 27 meV per atom above another structure of this formula, one from OQMD in space group Cmcm."]}, "run_times": {"this_property": ["r²SCAN+rVV10 relaxation in a fixed cell, 9 runs (12 atoms, 144 k-points): from 12 s (3 steps) to 45 s (4 steps) on 16 vCPUs, summing to 4.0 min.", "r²SCAN+rVV10 single point with band energies, 3 runs (12 atoms, bands at 62 k-points): from 14 s to 16 s (both of those: 72 k-points) on 16 vCPUs (Intel Xeon), summing to 46 s.", "Together these used 76 vCPU-minutes."]}}